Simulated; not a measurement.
{"formula": "TaNbC", "space_group": "Pnma", "property": "plasma frequency and Fermi velocity", "method": {"name": "r²SCAN", "program": "The DFT code and BoltzTraP2 26.3.1", "known_error": "In our tests on 28 metals, its plasma frequencies missed the measured ones by 13% in the median and were mostly too high, most of all in the magnets Fe and FeSn, at 1.7 and 2.6 times the measured."}, "notes": ["BoltzTraP2 interpolated the bands from 3794 irreducible k-points. The sums over the Fermi surface are at 300 K, without spin–orbit coupling. The plasma frequency is Drude's, unscreened. All electrons are taken to have one mean free path λ, which isn't calculated. Correlations that make electrons heavier are left out."], "values": {"plasma_frequency_eV": 2.53, "rms_fermi_velocity_1e5_m_per_s": 4.23, "resistivity_times_mean_free_path_1e-16_ohm_m2": 35.9, "lowest_plasma_frequency_eV": 2.31, "highest_plasma_frequency_eV": 2.84, "resistivity_times_mean_free_path_along_best_axis_1e-16_ohm_m2": 29.4, "resistivity_times_mean_free_path_along_worst_axis_1e-16_ohm_m2": 40.5}, "structure": {"cell": {"a": 10.947, "b": 3.084, "c": 4.956}, "sites": [["Ta", "4c", 0.2038, 0.25, 0.2351], ["Nb", "4c", 0.0462, 0.25, 0.7466], ["C", "4c", 0.3752, 0.25, 0.9884]], "relaxed_in": "r²SCAN", "starting_structure": "a calculated one from the Alexandria database"}, "ground_state": {"method": "r²SCAN", "program": "dft", "energy_above_hull_meV_per_atom": 17, "magnetic_order": "none"}, "notes_on_the_results": {"notes": ["The plasma frequency is 2.84 eV along c, 2.40 along a and 2.31 along b, with a root mean square of 2.53. On their own k-mesh, these sums have 0.19 states per eV and atom at the Fermi level.", "The resistivity times λ is 29.4 × 10⁻¹⁶ Ω m² along c, 40.1 along a and 40.5 along b, with a harmonic mean of 35.9.", "The remaining notes are on the crystal's structure and ground state.", "Another structure of this formula, one from Alexandria in space group C2/m, lies 13 meV per atom below the crystal."]}, "run_times": {"this_property": ["r²SCAN single point with band energies, 11 runs (12 atoms, 264 k-points): from 12 s (bands at 88 k-points) to 32 s (bands at 1,264 k-points) on 16 vCPUs (AMD EPYC), summing to 3.8 min.", "BoltzTraP2, band interpolation and Boltzmann transport, 4 runs (12 atoms, 7 bands): from 4 s (216 irreducible k-points) to 14 s (1,440 irreducible k-points) on 4 vCPUs (Intel Xeon), summing to 27 s.", "BoltzTraP2, band interpolation and Boltzmann transport (12 atoms, 7 bands, 3,794 irreducible k-points): 52 s on 32 vCPUs (AMD EPYC).", "Together these used 90 vCPU-minutes."]}}